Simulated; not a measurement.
{"material": "P6₃/mmc AuSn(10-11) on Immm Ti₃B₄(001)", "family": "joints between two conductors", "design": {"substrate": "Ti3B4", "film": "AuSn", "fit": 1}, "method": "One abrupt interface between two stoichiometric slabs in vacuum, at 0 K, with the film strained to the substrate. Indices are on the axes of each space group's standard setting. Each crystal was relaxed beforehand in r²SCAN+rVV10 in VASP. The learned potential PET-MAD ranked its faces and endings, and with D3 chose the arrangement, and but for magnetic metals and some other magnets set the film's thinning and inner displacements and each slab's far face, which DFT holds as they are. r²SCAN+rVV10 in our DFT code (PAW, 480 eV, dipole correction) relaxed up to 6 Å on each side of the interface, and the same atoms of each slab alone, for up to three pairs of endings. The values are those of the pair with the highest work of separation less the cost of its two cuts, which is the potential's less what the bare slabs gain in DFT.", "check_against_measurements": {"summary": "The works were compared with published values for 30 pairs. The 6 pairs of solid elements, whose values rest on estimated surface energies, were 0.27 J/m² off (root mean square), but the 24 of a metal on a carbide, nitride or boride, mostly measured as liquid drops and then raised by 28% (the median by which the solid metals' calculated surface energies exceed their liquids' measured surface tensions), were 1.3 J/m² too high on average, and their differences hardly beat predicting none (1.15 against 1.26 J/m²). The work functions of 41 faces, nearly all of elements, were 0.31 eV off, and 0.11 eV too low on average. Works between other compounds, and the distance, are unchecked. About a fifth of the library was added after this comparison: most of its magnets, ordered alloys and semimetals, every crystal of over 24 atoms, and those with Pr, Nd or a noble gas.", "properties": {"work of separation": {"bar": "missed, with an error in a change of 1.18 J/m², against a bar of 0.45 and 1.44 for predicting no change", "least_change_taken_as_resolved": "1.45 J/m²"}, "contact potential": {"bar": "missed, with an error in a change of 0.41 eV, against a bar of 0.30 and 0.82 for predicting no change", "least_change_taken_as_resolved": "0.45 eV"}}}, "warnings": ["Nothing tests how far the two crystals would react in time, or whether this interface could be grown. Other faces, endings or oxygen contents can give very different values."], "substrate": {"formula": "Ti3B4", "space_group": "Immm", "lattice_lengths_A": [3.033, 3.254, 13.715], "face": "(001)", "cells_in_the_ending": 1, "outer_planes_before_relaxing": "Ti, B at 0.7 Å, B at 1.7 Å, Ti at 2.5 Å", "on_the_relaxed_bare_face": "each element's outermost atom lies at a depth of 0.0 Å for Ti and 0.7 Å for B", "bare_work_function_eV": 3.83}, "film": {"formula": "AuSn", "space_group": "P6_3/mmc", "lattice_lengths_A": [4.334, 4.334, 5.586], "face": "(10-11)", "cells_in_the_ending": 1, "outer_planes_before_relaxing": "AuSn, Sn at 0.5 Å, Au at 1.8 Å", "on_the_relaxed_bare_face": "each element's outermost atom lies at a depth of 0.0 Å for Sn and 0.3 Å for Au", "note": "The lattice lengths are the unstrained crystal's, and the bare levels the strained film's.", "bare_work_function_eV": 4.44}, "fit": "1 cell of AuSn(10-11) on 3 of Ti₃B₄(001), with [1-210] along [110], in 29.6 Å² and 58 atoms; the film is strained by +4.8% and −3.1% in the plane and −0.9% along its normal", "values": {"work_of_separation_J_per_m2": 2.98, "shortest_distance_across_A": 2.52, "contact_potential_eV": 0.61}, "standard_errors": {}, "definitions": {"work_of_separation_J_per_m2": "The energy to part the interface into two relaxed slabs, with the film still strained.", "shortest_distance_across_A": "The shortest distance between an atom of the substrate and one of the film.", "contact_potential_eV": "The film's work function less the substrate's, on the bare faces that join."}, "search": ["the learned potential PET-MAD, with D3's dispersion, relaxed 32 placings of 2 pairs of endings, and has a work of separation of 3.47 J/m² for this one", "Ti₃B₄ ends, before relaxing and in one cell of its face, in Ti, B at 0.7 Å, B at 1.7 Å, Ti at 2.5 Å", "AuSn ends, before relaxing and in one cell of its face, in AuSn, Sn at 0.5 Å, Au at 1.8 Å"], "other_endings": ["in the same DFT with AuSn ending in Au, AuSn at 1.4 Å, Sn at 1.8 Å, which ranks 0.10 J/m² behind: contact potential +0.80 eV and work of separation 2.87 J/m², with a bare work function of 4.62 eV for AuSn and Au–B nearest across (its joined cell's furthest atom, of Au, moved 0.72 Å)"], "bonding": "shortest distance across 2.52 Å (Au–B, the film's atom first); contacts within 1.17 times their covalent radii and 0.7 Å of both atoms' shortest: Au–B 3.4 per nm² at 2.52 Å, Au–Ti 13.5 per nm² at 2.75–2.91 Å, Sn–Ti 27.0 per nm² at 2.87–3.20 Å", "structure": {"cell_A": [[3.033, 3.254, 0.0], [-6.067, 3.254, 0.0], [0.0, 0.0, 38.4]], "symbols": "Ti B B Ti B B Ti Ti B B Ti B B Ti Ti B B Ti B B Ti Ti B B Ti B B Ti Ti B B Ti B B Ti Ti B B Ti B B Ti Au Sn Au Sn Au Sn Au Sn Au Sn Au Sn Au Sn Au Sn", "substrate_atoms": 42, "positions_from_the_learned_potential_A": [[-3.04, 4.88, 7.23], [-4.55, 3.25, 7.89], [-0.0, 3.25, 8.82], [-1.52, 4.88, 9.69], [-0.0, 3.25, 10.59], [-1.52, 3.26, 11.5], [-3.03, 1.63, 12.22], [-4.55, 3.25, 13.99], [-3.03, 4.88, 14.71], [-1.52, 4.88, 15.62], [-3.03, 3.25, 16.51], [-1.52, 4.89, 17.4], [0.0, 4.88, 18.26], [-1.51, 3.27, 19.0], [-0.0, 1.63, 7.23], [1.51, 3.25, 7.89], [-3.04, 3.25, 8.82], [1.51, 1.63, 9.69], [-3.03, 3.25, 10.59], [-4.55, 3.26, 11.5], [-3.03, 4.88, 12.22], [1.52, 3.25, 13.99], [0.0, 1.63, 14.71], [-4.55, 4.88, 15.63], [3.03, 3.25, 16.52], [-4.55, 4.88, 17.41], [-3.03, 4.88, 18.24], [-4.56, 3.26, 19.06], [-3.04, 1.63, 7.23], [-1.52, 3.25, 7.89], [3.03, 3.25, 8.82], [-1.52, 1.63, 9.69], [3.03, 3.25, 10.59], [1.52, 3.26, 11.5], [-0.0, 1.63, 12.22], [-1.52, 3.25, 13.99], [-3.03, 1.63, 14.71], [-1.52, 1.62, 15.63], [0.0, 3.25, 16.52], [-1.52, 1.62, 17.41], [-0.0, 1.63, 18.25], [1.53, 3.23, 19.07], [2.2, 2.78, 31.17], [-2.33, 4.0, 30.58], [0.31, 4.54, 30.15], [0.07, 1.72, 29.86], [-4.13, 3.1, 28.56], [0.43, 4.36, 27.25], [0.18, 1.47, 27.07], [-3.05, 5.1, 26.85], [-1.45, 3.14, 25.53], [0.29, 1.19, 24.31], [-2.99, 4.81, 23.93], [-3.29, 1.95, 23.77], [1.33, 3.29, 22.62], [-2.87, 4.69, 21.14], [-3.08, 1.76, 20.8], [-0.1, 1.66, 20.91]], "relaxed_positions_A": [[-3.04, 4.88, 7.23], [-4.55, 3.25, 7.89], [-0.0, 3.25, 8.82], [-1.52, 4.88, 9.69], [-0.0, 3.25, 10.59], [-1.52, 3.26, 11.5], [-3.03, 1.63, 12.22], [-4.55, 3.25, 13.99], [-3.03, 4.88, 14.72], [-1.51, 4.88, 15.63], [-3.03, 3.25, 16.54], [-1.52, 4.89, 17.41], [0.0, 4.88, 18.27], [-1.52, 3.27, 19.02], [-0.0, 1.63, 7.23], [1.51, 3.25, 7.89], [-3.04, 3.25, 8.82], [1.51, 1.63, 9.69], [-3.03, 3.25, 10.59], [-4.55, 3.26, 11.5], [-3.03, 4.88, 12.22], [1.52, 3.25, 13.99], [-0.0, 1.62, 14.72], [-4.55, 4.88, 15.63], [3.03, 3.25, 16.54], [-4.55, 4.88, 17.41], [-3.04, 4.88, 18.25], [-4.56, 3.25, 19.07], [-3.04, 1.63, 7.23], [-1.52, 3.25, 7.89], [3.03, 3.25, 8.82], [-1.52, 1.63, 9.69], [3.03, 3.25, 10.59], [1.52, 3.26, 11.5], [0.0, 1.63, 12.22], [-1.52, 3.25, 13.99], [-3.03, 1.63, 14.72], [-1.52, 1.62, 15.64], [-0.0, 3.25, 16.54], [-1.52, 1.62, 17.42], [-0.0, 1.63, 18.27], [1.53, 3.23, 19.07], [2.19, 2.82, 31.22], [-2.33, 4.04, 30.64], [0.3, 4.58, 30.2], [0.07, 1.76, 29.91], [-4.14, 3.14, 28.61], [0.42, 4.4, 27.3], [0.18, 1.51, 27.13], [-3.06, 5.14, 26.9], [-1.46, 3.18, 25.59], [0.28, 1.23, 24.35], [-3.0, 4.85, 23.96], [-3.3, 1.99, 23.8], [1.33, 3.32, 22.64], [-2.89, 4.68, 21.15], [-3.06, 1.72, 20.79], [-0.08, 1.66, 20.92]], "largest_force_eV_per_A": 0.015}, "run_times": ["structure search with the learned potential PET-MAD and D3 (58 atoms): 110 s on 16 vCPUs (AMD EPYC).", "r²SCAN+rVV10 relaxation of a slab in our DFT code, 5 runs (16 to 58 atoms): 30 to 141 s each on 16 vCPUs (Intel Xeon).", "r²SCAN+rVV10 single point of a slab in our DFT code, 5 runs (16 to 58 atoms): 14 to 204 s each on 16 vCPUs (AMD EPYC, Intel Xeon)."]}